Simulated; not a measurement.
{"formula": "WB4", "space_group": "P6_3/mmc", "property": "orbital make-up of the electronic states", "method": {"name": "r²SCAN, with Löwdin's projections of the states", "program": "our DFT code", "known_error": "In our tests on 61 crystals, our DFT code and VASP agreed within 0.05 eV on a centre and 1 point on a share nine times in ten, but another choice of orbitals often changes a share by 10 to 60% of itself, and typically moves a centre by 0.1 eV, or by 0.3 for an early metal's d and 0.7 for a metal's p."}, "notes": ["Our DFT code projects the states on free atoms' orbitals, made orthogonal by Löwdin's method, and our own script averages over energy, so counts and shares are approximate.", "A shell's centre is the mean energy of the middle 80% of its filled states, over all its element's atoms, and its marks are the means around their 10% and 90% points. Its count includes its share of the bonds, so a formally empty shell has one too.", "Energies are from the Fermi level, and states are counted down to −17 eV. A shell may have gaps between its marks, so its centre is a mean and needn't be a level. Weight in a distant band can pull a mark far out, and the centre too.", "Densities of states are of both spins, and are converged to about 5%, except beside narrow peaks and in dips. Those at the Fermi level are averaged over about 0.1 eV, so beside a steep edge they take in its tail.", "The rest of the states lies in shells that aren't named, such as most elements' outer s, or in no orbital, as between the atoms. Most metals' empty p shells aren't projected on, so their neighbours' counts and shares take in part of that weight.", "These states are calculated without spin–orbit coupling, which would split W 5d."], "caution": "The crystal's structure or ground state is in some doubt; see the notes after the results.", "values": {"filled_shells": {"W 5d": {"electrons_per_atom": 4.9, "centre_eV": -3.75, "lower_mark_eV": -7.6, "upper_mark_eV": -1.1}, "B 2p": {"electrons_per_atom": 2.4, "centre_eV": -6.11, "lower_mark_eV": -12.0, "upper_mark_eV": -2.1}}, "states_at_the_fermi_level_per_eV_per_atom": 0.089, "mean_states_per_eV_per_atom_in_ranges_from_the_fermi_level": {"−1.5 to 0 eV": 0.19, "−0.3 to 0 eV": 0.095, "0 to 0.3 eV": 0.069, "0 to 1.5 eV": 0.12}, "shares_at_the_fermi_level_percent": {"B 2p": 54, "W 5d": 43, "the rest": 3}, "states_at_the_fermi_level_per_eV_per_atom_of_its_element": {"W 5d": 0.19, "B 2p": 0.06}}, "structure": {"cell": {"a": 2.951, "c": 10.953}, "sites": [["W", "2c", "1/3", "2/3", 0.25], ["B", "4f", "1/3", "2/3", 0.0458], ["B", "4f", "1/3", "2/3", 0.6112]], "relaxed_in": "r²SCAN", "starting_structure": "a calculated one from the Open Quantum Materials Database"}, "ground_state": {"method": "r²SCAN", "program": "our DFT code", "energy_above_hull_meV_per_atom": 8, "magnetic_order": "none"}, "notes_on_the_results": {"notes": ["Within 1.5 eV of the Fermi level the density of states, per eV and atom and averaged over about 0.1 eV, is highest (0.30) at the lower end of that range. Within 1.5 eV of the Fermi level it is lowest (0.067) at +0.15 eV.", "The remaining notes are on the crystal's structure and ground state.", "Learned potentials relaxed some other structures of this formula and put them higher, and DFT didn't calculate them, so one may still be lower."]}, "run_times": {"this_property": ["Our DFT code, r²SCAN single point with density of states (10 atoms, 784 k-points, 4,056-point k-mesh for the density of states): 7 s on 16 vCPUs (AMD EPYC)."]}}